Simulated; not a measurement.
{"formula": "Pd2HfAl", "space_group": "Fm-3m", "property": "relaxed structure and ground state", "method": {"name": "SCAN", "program": "VASP 6.6.1", "in_general": "The crystal is relaxed with density functional theory in VASP, a plane-wave PAW code, using SCAN, a meta-GGA functional, with spin. DFT starts from a learned potential's guess (PET-MAD or PET-OMat) where that lies near the starting structure, and from the starting structure too where the guess goes far. A few collinear magnetic orders are tried wherever a moment survives, and the relaxation keeps the starting symmetry unless such an order lowers it. All this is at 0 K, for perfectly ordered crystals, without zero-point energy, spin–orbit coupling, a Hubbard U or long-range dispersion forces. VASP gives the energies, forces and stresses, and our own optimiser moves the atoms and the cell, with the stress corrected for the finite cutoff."}, "values": {"volume_Å3_per_atom": 15.94, "density_g_per_cm3": 10.9, "formation_energy_eV_per_atom": -0.922, "band_gap_eV": 0.0, "magnetic_order": "none"}, "structure": {"cell": {"a": 6.341}, "sites": [["Pd", "8c", 0.25, 0.25, 0.25], ["Hf", "4a", 0, 0, 0], ["Al", "4b", 0.5, 0.5, 0.5]], "relaxed_in": "SCAN", "starting_structure": "a calculated one from the Materials Project", "before_relaxation": {"space_group": "Fm-3m", "cell": {"a": 6.379}, "sites": [["Pd", "8c", 0.25, 0.25, 0.25], ["Hf", "4a", 0, 0, 0], ["Al", "4b", 0.5, 0.5, 0.5]]}}, "notes_on_the_results": {"notes": ["Relaxed Pd₂HfAl: space group Fm-3m, 4 atoms in the primitive cell, 15.94 Å³ per atom, 10.90 g/cm³", "Neighbours: Pd has 4 Hf at 2.75 Å, 4 Al at 2.75 Å and 6 Pd at 3.17 Å. Hf has 8 Pd at 2.75 Å and 6 Al at 3.17 Å. Al has 8 Pd at 2.75 Å and 6 Hf at 3.17 Å.", "Formation energy: −0.922 eV per atom, from fcc Pd (space group Fm-3m, ferromagnetic in SCAN, unlike the real metal), hcp Hf (space group P6_3/mmc) and fcc Al (space group Fm-3m).", "Magnetism: no moments. No lower state came from starting with parallel spins.", "Band gap (SCAN): none, so it is a metal. The density of states at the Fermi level, averaged over about 0.1 eV, is 0.54 per eV per atom."]}, "run_times": {"this_calculation": ["VASP, SCAN single point, 3 runs (4 atoms, light settings): from 40 s (7×7×7 k-mesh) to 2.0 min (7×7×7 k-mesh, spin-polarised) on 4 vCPUs (AMD EPYC), summing to 3.7 min.", "The learned potential PET-OMat, finite-difference Hessian to precondition DFT's relaxation, 2 runs (4 atoms): 7 s each on 4 vCPUs (Intel Xeon).", "VASP, SCAN relaxation, 2 runs (4 atoms): 73 s (7×7×7 k-mesh, 2 steps) and 5.6 min (12×12×12 k-mesh, 3 steps) on 4 vCPUs (AMD EPYC).", "VASP, SCAN single point with band energies (4 atoms, 9×9×9 k-mesh, bands at 72 k-points): 2.6 min on 4 vCPUs (AMD EPYC).", "Together these used 53 vCPU-minutes."]}}